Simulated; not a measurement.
{"formula": "Zr2Ni2AlBi", "space_group": "I-42d", "property": "Seebeck coefficient against doping and temperature", "of": {"carriers": "electrons"}, "method": {"name": "Boltzmann equation at a constant relaxation time, on r²SCAN's bands with spin–orbit coupling", "program": "The DFT code and BoltzTraP2 26.3.1", "known_error": "In our tests on 18 doped crystals with gaps under 1 eV in r²SCAN, it missed 76 measured coefficients by 24 μV/K in the median, and nine in ten by under 100."}, "notes": ["BoltzTraP2 interpolated the bands from 149 k-points that symmetry leaves distinct, and misses further points near the edges by about 2 meV.", "Each mass is that of one parabolic band with as many electrons and the same conductivity or Seebeck coefficient. Those are of the electrons alone, and count the undoped crystal's own among them.", "The values without an axis are for grains of all orientations side by side.", "While one sign of carrier conducts, the coefficient depends on how the relaxation time changes with energy, and not on its length. The second set of values has scattering in proportion to the density of states, which in doped crystals missed measurements by more, nearly always falling short, and sometimes had the wrong sign.", "The highest power factor is sought among the dopings of 10¹⁷ to 10²¹ per cm³ that give the coefficient the carriers' own sign, and leave the Fermi level within 0.5 eV of the gap.", "Doping only moves the Fermi level in the static crystal's bands, which is crude at 10²¹ per cm³. Phonon drag and polarons are left out, and whether the crystal can be so doped or so heated isn't calculated.", "The remaining notes are on the crystal's structure and ground state.", "In an intermetallic compound, boride, carbide or silicide of a transition metal, the gap in r²SCAN can be too wide as well as too narrow."], "caution": "Some of these results are doubtful; see the notes after them.", "values": {"net_doping_per_cm3": [1e+18, 1e+19, 1e+20, 1e+21], "seebeck_coefficient_microvolt_per_K": {"300 K": [-549, -355, -181, -50], "600 K": [-558, -454, -263, -99], "900 K": [-325, -382, -312, -138]}, "seebeck_coefficient_with_scattering_by_density_of_states_microvolt_per_K": {"300 K": [-440, -248, -108, -28], "600 K": [-544, -375, -195, -62], "900 K": [-410, -389, -250, -92]}, "seebeck_coefficient_by_axis_microvolt_per_K": {"a": {"300 K": [-536, -342, -174, -53], "600 K": [-549, -451, -262, -102], "900 K": [-313, -377, -313, -140]}, "c": {"300 K": [-593, -396, -201, -41], "600 K": [-582, -463, -266, -91], "900 K": [-355, -398, -309, -132]}}, "conductivity_over_relaxation_time_1e18_per_ohm_m_s": {"300 K": [0.039, 0.39, 3.8, 33], "600 K": [0.048, 0.37, 3.6, 32], "900 K": [0.44, 0.61, 3.4, 31]}, "conductivity_over_relaxation_time_by_axis_1e18_per_ohm_m_s": {"a": {"300 K": [0.045, 0.45, 4.2, 35], "600 K": [0.052, 0.4, 3.9, 35], "900 K": [0.48, 0.66, 3.7, 34]}, "c": {"300 K": [0.027, 0.28, 3.2, 29], "600 K": [0.04, 0.31, 3.1, 27], "900 K": [0.36, 0.51, 2.9, 26]}}, "undoped_seebeck_coefficient_microvolt_per_K": {"600 K": -390, "900 K": -313}, "undoped_seebeck_coefficient_with_scattering_by_density_of_states_microvolt_per_K": {"600 K": -579, "900 K": -411}, "undoped_seebeck_coefficient_by_axis_microvolt_per_K": {"a": {"600 K": -368, "900 K": -300}, "c": {"600 K": -450, "900 K": -346}}, "undoped_conductivity_over_relaxation_time_1e18_per_ohm_m_s": {"600 K": 0.026, "900 K": 0.43}, "undoped_conductivity_over_relaxation_time_by_axis_1e18_per_ohm_m_s": {"a": {"600 K": 0.029, "900 K": 0.46}, "c": {"600 K": 0.021, "900 K": 0.35}}, "undoped_carriers_of_each_sign_per_cm3": {"600 K": 5.7e+17, "900 K": 1e+19}, "fermi_level_above_the_conduction_band_bottom_eV": {"300 K": [-0.09, -0.03, 0.05, 0.21], "600 K": [-0.24, -0.13, 0.0, 0.2], "900 K": [-0.25, -0.21, -0.07, 0.18]}, "conductivity_mass_in_electron_masses": {"300 K": [0.72, 0.72, 0.73, 0.85], "600 K": [0.77, 0.77, 0.78, 0.88], "900 K": [0.82, 0.83, 0.83, 0.91]}, "seebeck_mass_in_electron_masses": {"300 K": [1.5, 1.6, 1.8, 1.7], "600 K": [1.7, 1.7, 1.8, 1.8], "900 K": [1.8, 1.8, 1.8, 1.8]}, "highest_power_factor_over_relaxation_time_1e10_W_per_m_K2_s": {"300 K": 14, "600 K": 34, "900 K": 59}, "doping_at_that_power_factor_per_cm3": {"300 K": 2e+20, "600 K": 4e+20, "900 K": 9e+20}, "seebeck_coefficient_at_that_power_factor_microvolt_per_K": {"300 K": -133, "600 K": -149, "900 K": -143}, "gap_of_these_bands_eV": 0.68}, "structure": {"cell": {"a": 6.09, "c": 12.172}, "sites": [["Zr", "8c", 0, 0, 0.2425], ["Ni", "8d", 0.2361, 0.25, 0.125], ["Al", "4a", 0, 0, 0], ["Bi", "4b", 0, 0, 0.5]], "relaxed_in": "r²SCAN", "starting_structure": "a calculated one from the Open Quantum Materials Database"}, "ground_state": {"method": "r²SCAN", "program": "dft", "energy_above_hull_meV_per_atom": 0, "magnetic_order": "none"}, "notes_on_the_results": {"notes": ["The undoped crystal's own electrons and holes change the coefficient by 10 μV/K or more up to 10¹⁸ per cm³ at 600 K and up to 10¹⁹ at 900 K, and the second set's often at heavier doping and lower temperature too. Those values hang on the gap, and on giving electrons and holes the same relaxation time. HSE06 gives these bands a gap of 0.68 eV.", "The bands have a gap of 0.68 eV, against a gap of 0.69 eV without spin–orbit coupling.", "Within 0.3 eV of their bottom, the conduction bands have minima at Γ (one valley), at the zone-boundary point k = (0, 0, 1) (one valley, shared by 2 bands, 0.04 eV higher) and at a point near k = (0, 0, 0.75) (2 valleys, 0.25 eV higher). Here k is in the reciprocal axes of the conventional cell. Valleys with a barrier of under 15 meV between them count as one.", "The undoped values hang on the gap, and the coefficient above all on the assumption that electrons and holes have the same relaxation time. At 300 K the gap is too wide for the sums to give them."]}, "run_times": {"this_property": ["r²SCAN+SOC single point with band energies, 3 runs (12 atoms, 75 k-points): from 12 s (bands at 27 k-points) to 58 s (bands at 96 k-points) on 16 vCPUs, summing to 92 s.", "BoltzTraP2, band interpolation and Boltzmann transport (12 atoms, 26 bands, 149 irreducible k-points): 8 s on 4 vCPUs (AMD EPYC).", "BoltzTraP2, band interpolation and search for valleys (12 atoms, 26 bands, 149 irreducible k-points): 4 s on 4 vCPUs (AMD EPYC).", "Together these used 25 vCPU-minutes."]}}